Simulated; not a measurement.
{"formula": "Y2Ag5Zn12", "space_group": "R-3m", "property": "relaxed structure and formation energy", "method": {"name": "r²SCAN", "program": "dft", "known_error": "On alloys and other crystals with few anions or none in our tests, it missed measured formation enthalpies by 0.05 eV per atom and volumes by 1.5% on average. Its competing phases and elements may have used any of our builds. Put on one zero, their energies agreed within 0.13 meV per atom in nine of ten, but about one magnetic run in fifty ended in another state."}, "notes": ["A learned potential took the relaxation's first steps, and DFT finished it. No distortion of lower symmetry was looked for, except any that an order of spins or orbitals brings, so the crystal may be unstable against one.", "The hull is built from a list of measured and predicted phases of these elements, in the same method. Most of those were relaxed by a learned potential and then loosely by DFT, which in a few left the potential's cell as it was.", "In our tests the cohesive energies of 22 transition metals missed by 0.4 eV per atom on average, and a compound carries its elements' errors in proportion.", "The states at the Fermi level are averaged over about 0.1 eV.", "A label such as Ag1 counts that element's sites, in the structure's order.", "The formation energy is relative to hcp Y (ferromagnetic in r²SCAN, unlike the real metal; the moments lower that metal by about 40 meV per Y atom), fcc Ag and hcp Zn.", "Our list of phases has no other structure of this formula, so none was compared."], "structure": {"cell": {"a": 9.115, "c": 13.192}, "sites": [["Y", "6c", 0, 0, 0.3422], ["Ag", "6c", 0, 0, 0.1035], ["Ag", "9d", 0.5, 0, 0.5], ["Zn", "18f", 0.3031, 0, 0], ["Zn", "18h", 0.1597, 0.8403, 0.489]], "relaxed_in": "r²SCAN", "before_relaxation": {"source": "a calculated one from the Alexandria database", "space_group": "R-3m", "cell": {"a": 9.206, "c": 13.418}, "sites": [["Y", "6c", 0, 0, 0.3413], ["Ag", "6c", 0, 0, 0.1035], ["Ag", "9d", 0.5, 0, 0.5], ["Zn", "18f", 0.303, 0, 0], ["Zn", "18h", 0.1595, 0.8405, 0.4872]]}}, "values": {"formation_energy_eV_per_atom": -0.209, "energy_above_hull_meV_per_atom": 32, "cohesive_energy_eV_per_atom": 2.33, "band_gap_eV": 0.0, "states_at_fermi_level_per_eV_per_atom": 0.35, "unenhanced_sommerfeld_coefficient_mJ_per_K2_per_mol_of_atoms": 0.82, "density_g_per_cm3": 7.88, "volume_Å3_per_atom": 16.65, "magnetic_order": "none", "dimensions_of_bonding": 3, "is_polar": false, "nearest_neighbours_Å": {"Zn–Zn": 2.54, "Ag–Zn": 2.61, "Ag–Ag": 2.73, "Y–Ag": 3.15}, "neighbours": {"Y": "4 Ag (1 at 3.15 and 3 at 3.51 Å) and 15 Zn at 3.18 to 3.50 Å", "Ag1": "4 Ag (1 at 2.73 and 3 at 2.76 Å), 9 Zn (3 at 2.91 and 6 at 3.08 Å) and 1 Y at 3.15 Å", "Ag2": "8 Zn (4 at 2.61 and 4 at 2.69 Å), 2 Ag at 2.76 Å and 2 Y at 3.51 Å [icosahedron]", "Zn1": "4 Ag (2 at 2.61 and 2 at 3.08 Å), 6 Zn (2 at 2.73, 2 at 2.74 and 2 at 2.76 Å) and 2 Y at 3.19 Å", "Zn2": "6 Zn (2 at 2.54, 2 at 2.73 and 2 at 2.74 Å), 3 Ag (2 at 2.69 and 1 at 2.91 Å) and 3 Y (1 at 3.18, 1 at 3.36 and 1 at 3.50 Å) [distorted icosahedron]"}, "lowest_mixture_of_other_formulas": [{"formula": "Y2Ag2Zn15", "space_group": "R-3m", "share_of_atoms": 0.75, "formation_energy_eV_per_atom": -0.268, "structure_is_from": "Alexandria"}, {"formula": "Ag", "share_of_atoms": 0.132}, {"formula": "Y2Ag4Zn3", "space_group": "Fmmm", "share_of_atoms": 0.118, "formation_energy_eV_per_atom": -0.333, "structure_is_from": "Alexandria"}], "energy_above_that_mixture_meV_per_atom": 32}, "notes_on_the_results": {"notes": ["No lower state came from starting with parallel or opposed spins."]}, "run_times": {"relaxation_and_ground_state": ["The learned potential PET-MAD, first guess at the structure, which DFT may not use (19 atoms): 14 s on 4 vCPUs (Intel Xeon).", "r²SCAN single point, 3 runs (19 atoms): from 21 s (108 k-points, light settings) to 31 s (32 k-points, spin-polarised) on 4 vCPUs (Intel Xeon), summing to 80 s.", "r²SCAN single point, 9 runs: from 10 s (19 atoms, 108 k-points, spin-polarised, light settings) to 63 s (38 atoms, 64 k-points, spin-polarised, light settings) on 16 vCPUs (Intel Xeon), summing to 4.5 min.", "r²SCAN relaxation, 2 runs (19 atoms, 4 steps): 14 s (112 k-points) and 20 s (7×7×7 k-mesh) on 16 vCPUs (Intel Xeon).", "r²SCAN single point with band energies (19 atoms, 175 k-points, bands at 95 k-points): 31 s on 16 vCPUs (Intel Xeon).", "Together these used 96 vCPU-minutes."]}}